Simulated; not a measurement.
{"formula": "La3Pt3Bi4", "space_group": "I-43d", "property": "surface energy and work function", "of": {"face": "(2 1 1)", "terminations": ["Pt, with Bi at 0.52 Å beneath it as cut", "2 Bi, with Pt at 0.87 Å beneath it as cut"]}, "method": {"name": "r²SCAN+rVV10 on a slab", "program": "dft", "known_error": "In our r²SCAN tests, work functions were 0.2 eV too low on average and up to 0.7 (37 faces of 16 crystals), and five elements' mean surface energies within 21% of measurement; compounds' are untested."}, "notes": ["The surface stress is rough: in our test on one face of a metal, it went from 0.8 to 1.9 N/m with the mesh and the thickness.", "The cut breaks 15.8 La–Bi (3.51 to 3.53 Å), 6.3 La–Pt (3.11 Å) and 6.3 Pt–Bi (2.85 Å) bonds per nm², for the two new faces together.", "The slab's two sides differ, so its energy and stress are their means, and any pair of numbers is in the order of the terminations.", "The slab is bare and stoichiometric. A learned potential (PET-OMat) chose its cut and starting positions, from which r²SCAN+rVV10 relaxed it, with its middle held. A reconstruction may have been missed, and no other thickness was tried.", "The values leave out spin–orbit coupling."], "values": {"mean_surface_energy_J_per_m2": 1.03, "work_function_eV": [3.87, 4.32], "mean_tensile_surface_stress_averaged_over_directions_N_per_m": 0.5, "outer_atoms_move_out_from_slab_middle_A": [{"Pt": -0.47}, {"Bi": {"least": -0.33, "greatest": -0.14}}]}, "structure": {"cell": {"a": 10.172}, "sites": [["La", "12a", 0.375, 0, 0.25], ["Pt", "12b", 0.875, 0, 0.25], ["Bi", "16c", 0.0845, 0.0845, 0.0845]], "relaxed_in": "r²SCAN+rVV10", "starting_structure": "a calculated one from the Materials Project", "slab": {"atoms": 60, "thickness_A": 12.5, "surface_cell": {"a": 8.81, "b": 14.39, "gamma": 90.0}}}, "ground_state": {"method": "r²SCAN+rVV10", "program": "dft", "energy_above_hull_meV_per_atom": 9, "magnetic_order": "none"}, "notes_on_the_results": {"notes": ["Another cut of this face gives 1.01 J/m², as the mean of its two sides."]}, "run_times": {"this_property": ["The learned potential PET-OMat, first guess at the structure, which DFT may not use (20 atoms): 11 s on 4 vCPUs (AMD EPYC).", "The learned potential PET-OMat, screening and relaxations of candidate slabs, 3 runs (at most 112 atoms): from 42 s (1 face) to 3.8 min (7 faces) on 16 vCPUs, summing to 5.3 min.", "r²SCAN+rVV10 relaxation in a fixed cell, 6 runs (cell with vacuum): from 2.2 min (40 atoms, 25 k-points, 5 steps) to 8.9 min (60 atoms, 16 k-points, 13 steps) on 16 vCPUs (AMD EPYC), summing to 25 min.", "r²SCAN+rVV10 relaxation in a fixed cell (40 atoms, 25 k-points, cell with vacuum, 6 steps): 8 s on one H100 GPU.", "r²SCAN+rVV10 single point, 9 runs: from 72 s (20 atoms, 448 k-points) to 3.8 min (60 atoms, 28 k-points, cell with vacuum) on 16 vCPUs (AMD EPYC), summing to 23 min.", "r²SCAN+rVV10 single point (40 atoms, 49 k-points, cell with vacuum): 8 s on one H100 GPU.", "Together these used 14 vCPU-hours and 16 s of an H100.", "These runs were for 7 cuts of its faces together."]}}